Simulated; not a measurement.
{"formula": "Er3CrS6", "space_group": "Pnnm", "property": "effective masses", "method": {"name": "r²SCAN without spin–orbit coupling or phonons, as the bare bands' conductivity masses, averaged over each edge's carriers at 300 K", "program": "Our DFT code and BoltzTraP2 26.3.1", "known_error": "We have no test on magnets, whose masses depend strongly on the functional."}, "notes": ["A carrier's mass is the harmonic mean over directions.", "The distance to the next band is the least at one k-point, among the states within 0.1 eV of the edge.", "A density-of-states mass is that of one band with both spins which would hold as many carriers.", "Real 4f levels, which are left out, can lie within the gap, and then take the place of a band edge.", "The moments are held in their order, which a real crystal may have lost at 300 K. Another order, even of nearly the same energy, can halve or double a heavy mass.", "The remaining notes are on the crystal's structure and ground state.", "Er is calculated as trivalent, with its 4f electrons held in the core, so their moment and levels are left out. Its PAW file is pslibrary's, regenerated with an added f projector that was set by agreement with VASP.", "r²SCAN can choose the wrong magnetic order, or give one to a crystal that really has none."], "caution": "The crystal's structure or ground state is in some doubt; see the notes after the results.", "structure": {"cell": {"a": 13.188, "b": 15.859, "c": 3.729}, "sites": [["Er", "4g", 0.2441, 0.0993, 0], ["Er", "4g", 0.3175, 0.8526, 0], ["Er", "4g", 0.4518, 0.2785, 0], ["Cr", "2a", 0, 0, 0], ["Cr", "2c", 0, 0.5, 0], ["S", "4g", 0.1049, 0.2474, 0], ["S", "4g", 0.119, 0.8902, 0], ["S", "4g", 0.1815, 0.4799, 0], ["S", "4g", 0.1879, 0.7103, 0], ["S", "4g", 0.4162, 0.576, 0], ["S", "4g", 0.4792, 0.0984, 0]], "relaxed_in": "r²SCAN", "starting_structure": "a measured one from the Crystallography Open Database"}, "values": {"electron_mass_mₑ": 0.46, "electron_masses_by_direction_mₑ": {"along c": 0.31, "along a": 0.6, "along b": 0.64}, "electron_density_of_states_mass_mₑ": 0.3, "effective_density_of_conduction_states_at_300_K_per_cm3": 4e+18, "conduction_bottom_at": "Γ", "distance_to_the_next_conduction_band_of_its_spin_eV": 0.24, "distance_to_the_conduction_bottom_of_the_other_spin_eV": 0.38, "hole_mass_mₑ": 0.84, "hole_masses_by_direction_mₑ": {"along b": 0.48, "along c": 0.87, "along a": 2.9}, "hole_density_of_states_mass_mₑ": 0.72, "effective_density_of_valence_states_at_300_K_per_cm3": 1.5e+19, "valence_top_at": "Γ", "distance_to_the_next_valence_band_of_its_spin_eV": 0.0, "distance_to_the_valence_top_of_the_other_spin_eV": 0.02}, "ground_state": {"method": "r²SCAN", "program": "our DFT code", "energy_above_hull_meV_per_atom": 8, "magnetic_order_without_4f_moments": "ferromagnetic", "kind_of_order_is_decided_in_this_method": false}, "notes_on_the_results": {"notes": ["The remaining notes are on the crystal's structure and ground state.", "The magnetic order is undecided, since the lowest states are too close to rank with confidence.", "The gap depends on the order: in r²SCAN and on the same k-points, another state, with opposed spins and no net moment, has a gap that is 0.09 eV wider.", "Without a U, the gap in r²SCAN of a compound with moments on an open d shell can be several times too narrow."]}, "run_times": {"this_property": ["Our DFT code, r²SCAN single point with band energies, 8 runs (40 atoms, 60 k-points, spin-polarised): from 45 s (bands at 24 k-points) to 3.6 min (bands at 160 k-points) on 16 vCPUs (AMD EPYC), summing to 21 min.", "BoltzTraP2, band interpolation and Boltzmann transport (40 atoms, 17 bands, 339 irreducible k-points): 12 s on 4 vCPUs (AMD EPYC).", "Together these used 5.6 vCPU-hours."]}}